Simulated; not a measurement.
{"formula": "ZnInGa2", "space_group": "P4/mmm", "property": "electric field gradients and quadrupole couplings", "method": {"name": "r²SCAN", "program": "dft", "known_error": "In our tests on 74 crystals, 83 quadrupole couplings of various elements lay typically 10% from the measured ones, and within 25% four times in five, though small ones can be far off."}, "notes": ["The gradients are for atoms at rest. Vzz is the tensor's principal value of largest size. A coupling is the size of eQVzz/h, for the isotope's tabulated quadrupole moment Q (Stone, IAEA, INDC(NDS)-0833, 2021).", "Spin–orbit coupling is left out, which can move the gradients at and beside In. In our tests it moved some heavy elements' by next to nothing, and Bi's in Bi₂Se₃ by over half."], "caution": "Some of these results are doubtful; see the notes after them.", "values": {"sites": {"Zn": {"Vzz_1e21_V_per_m2": -0.34, "asymmetry": 0.0, "isotope": "67Zn", "quadrupole_coupling_size_MHz": 0.996, "highest_NQR_line_MHz": 0.299}, "In": {"Vzz_1e21_V_per_m2": 5.52, "asymmetry": 0.0, "isotope": "115In", "quadrupole_coupling_size_MHz": 103, "highest_NQR_line_MHz": 17.2}, "Ga": {"Vzz_1e21_V_per_m2": 0.06, "asymmetry": 0.0, "Vzz_axis": "along c", "isotope": "69Ga", "quadrupole_coupling_size_MHz": 0.244, "highest_NQR_line_MHz": 0.122}}}, "structure": {"cell": {"a": 3.03, "c": 8.349}, "sites": [["Zn", "1a", 0, 0, 0], ["In", "1b", 0, 0, 0.5], ["Ga", "2h", 0.5, 0.5, 0.2139]], "relaxed_in": "r²SCAN", "starting_structure": "a calculated one from the Alexandria database"}, "ground_state": {"method": "r²SCAN", "program": "dft", "energy_above_hull_meV_per_atom": 128, "magnetic_order": "none"}, "notes_on_the_results": {"notes": ["At Ga, a coarser mesh of k-points changes the gradient by 27%.", "By Löwdin's projections, Ga's p orbital along the axis of Vzz holds 0.75 electrons, and the two across it 0.70 each on average. These counts move charge from anions to cations, so they compare only between sites with like neighbours, and to about 0.03 electron. In our tests an imbalance of under 0.2 electron followed the gradient poorly.", "At Zn and In, a coarser mesh of k-points may change the gradient by up to a quarter, or by 0.04 × 10²¹ V/m² where it is small.", "The remaining notes are on the crystal's structure and ground state.", "The crystal's relaxation moved far from the starting structure."]}, "run_times": {"this_property": ["r²SCAN single point with electric field gradients (4 atoms, 12,996 k-points): 18 s on 16 vCPUs (Intel Xeon).", "r²SCAN single point with electric field gradients (4 atoms, 5,054 k-points): 53 s on 4 vCPUs (Intel Xeon).", "r²SCAN single point (4 atoms, 2,700 k-points): 24 s on 4 vCPUs (Intel Xeon).", "Together these used 9.9 vCPU-minutes."]}}